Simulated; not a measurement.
{"material": "amorphous Nb₅₃Ba₂₇Si₂₀ oxide", "nominal_atomic_percent": {"Ba": 9.02, "Nb": 17.7, "O": 66.61, "Si": 6.68}, "how_its_cells_were_made": "The learned potential PET-MAD-S 1.6 cooled 6 melts of about 102 atoms (starting temperature 3700 to 4200 K) at 81 to 92 K/ps, with its pressure corrected to DFT's, to 45% of their starting temperature, and then to 300 K in a few ps. VASP, in r²SCAN+rVV10 without spin, then relaxed each glass's atoms and volume at 0 K. Springs kept the hot anions from pairing. So fast a quench leaves more disorder than a real glass has, and the composition may really crystallise or unmix.", "cell": "Number 2 of 6. One cell's values scatter about the glass's.", "atoms_in_the_cell": {"Ba": 9, "Nb": 18, "O": 68, "Si": 7}, "structure": {"method": "A learned potential's quench, last relaxed in r²SCAN+rVV10 by our DFT code.", "cubic_cell_side_angstrom": 11.623, "positions_angstrom": {"Ba": [[11.56, 2.78, 10.11], [1.85, 3.73, 5.93], [8.8, 0.21, 9.24], [0.69, 9.22, 8.61], [6.25, 10.81, 1.44], [8.39, 7.93, 7.45], [10.94, 11.56, 1.26], [1.99, 5.93, 2.49], [6.7, 6.07, 3.99]], "Nb": [[5.67, 3.66, 6.58], [10.06, 2.09, 4.12], [7.02, 2.23, 3.64], [1.09, 0.39, 4.61], [3.81, 0.54, 7.04], [3.68, 7.19, 7.23], [9.04, 10.46, 4.39], [3.13, 11.57, 11.08], [4.07, 8.33, 10.46], [3.9, 9.22, 5.11], [4.54, 2.83, 2.06], [1.88, 5.73, 10.35], [9.59, 8.57, 11.27], [5.16, 6.09, 0.64], [2.66, 9.97, 2.69], [9.25, 3.91, 7.22], [10.15, 7.33, 3.53], [5.12, 2.37, 10.54]], "O": [[8.48, 3.4, 3.86], [10.17, 2.41, 2.17], [1.71, 8.69, 1.53], [3.51, 10.74, 1.12], [2.69, 9.64, 10.49], [9.22, 2.77, 8.57], [5.34, 1.34, 2.99], [6.94, 5.8, 1.14], [0.58, 5.41, 8.93], [0.95, 2.27, 7.79], [0.25, 0.02, 6.31], [2.53, 6.19, 6.4], [3.78, 1.29, 9.75], [1.49, 11.55, 2.68], [4.43, 10.11, 3.36], [5.97, 3.76, 2.95], [6.54, 1.36, 10.55], [8.37, 0.81, 4.02], [5.27, 8.07, 0.31], [2.24, 11.56, 7.92], [2.9, 8.88, 6.75], [9.56, 5.53, 8.35], [0.84, 7.3, 10.95], [11.38, 0.16, 8.9], [9.09, 6.12, 2.38], [4.22, 1.52, 0.53], [2.95, 7.25, 9.07], [2.54, 1.18, 5.5], [9.71, 8.85, 9.51], [4.97, 5.6, 7.67], [8.94, 4.15, 0.54], [7.47, 4.49, 6.69], [4.47, 11.0, 5.74], [4.95, 3.96, 0.34], [5.45, 6.19, 10.19], [4.98, 8.64, 8.72], [9.57, 1.66, 11.43], [4.84, 4.53, 5.31], [3.27, 6.67, 11.52], [3.35, 4.62, 9.61], [0.36, 2.26, 4.27], [8.88, 6.76, 11.38], [2.11, 10.32, 4.64], [4.53, 6.11, 2.31], [0.01, 6.44, 3.95], [10.83, 7.81, 1.33], [10.39, 9.25, 3.66], [5.13, 11.34, 8.16], [1.5, 0.57, 11.29], [2.94, 8.22, 3.79], [5.71, 3.67, 9.12], [6.43, 2.31, 5.49], [7.26, 9.91, 8.85], [11.07, 4.69, 6.67], [3.04, 3.39, 2.81], [9.77, 2.54, 5.92], [4.29, 2.38, 7.15], [11.42, 9.57, 11.34], [8.86, 10.17, 6.14], [5.09, 10.29, 10.54], [1.33, 4.58, 11.6], [10.68, 0.18, 3.98], [8.63, 9.93, 0.33], [7.61, 1.98, 1.64], [8.96, 7.12, 4.9], [7.63, 9.79, 3.5], [11.16, 7.4, 7.37], [5.0, 7.81, 5.78]], "Si": [[5.72, 10.11, 9.02], [8.56, 5.68, 0.92], [11.08, 5.89, 7.8], [0.72, 0.69, 7.74], [0.52, 8.35, 0.52], [8.99, 2.56, 1.0], [4.87, 5.07, 9.2]]}}, "density": {"method": "The volume that VASP's r²SCAN+rVV10 gave after the learned potential's quench.", "known_error": "It was 4% from the measured density (root mean square) in 45 oxide glasses and dense films.", "g_per_cm3": 4.43}, "thermal_conductivity": {"method": "Calculated by the harmonic theory of Allen and Feldman, in r²SCAN+rVV10 without spin, by our plane-wave PAW DFT code. That relaxed the cell's atoms again at its volume, to 0.003 eV/Å, and found its force constants by perturbation theory, at 500 eV and Γ. They were interpolated to 4×4×4 wavevectors, with the long-ranged forces of the Born charges. A mode's diffusivity sums its couplings to the others by the heat flux, and we gave that sum's delta function a Gaussian's standard deviation of 1.1 meV, which is four spacings of the lower half of the modes. The modes have Bose–Einstein statistics, and the structure is frozen at every temperature. Anharmonicity, the long free paths of sound waves, any electrons' heat and a film's interfaces are left out.", "known_error": "It usually reads low, and it failed its check on films. For about 55 bulk oxide glasses at room temperature, it gave a median 0.8 of the measured value, and 0.65 to 1.1 for eight in ten. About a quarter of those were measured as diffusivities, which we multiplied by our own heat capacities. For 19 oxide and nitride films the median was 0.8 too, but that range was 0.5 to 1.6, and it predicted the changes between one laboratory's films no better than assuming none. In–Zn and In–Ga–Zn oxides read 0.45 to 0.75, and no oxide of Hf or Zr could be checked. Other temperatures are nearly unchecked, and the cold values can be much lower still, as Si₃N₄'s was at 100 K.", "at_300_k_w_per_m_k": 0.547, "along_x_y_and_z_at_300_k_w_per_m_k": [0.507, 0.565, 0.569], "by_temperature_w_per_m_k": {"100 K": 0.306, "150 K": 0.398, "200 K": 0.464, "250 K": 0.512, "300 K": 0.547, "400 K": 0.594, "500 K": 0.621, "600 K": 0.638}}, "dielectric_response": {"method": "Perturbation theory in r²SCAN+rVV10 by our DFT code, on a shifted 2×2×2 mesh, with the ions' part from the harmonic modes at Γ. One soft mode can dominate that part in a cell.", "known_error": "These weren't themselves checked against measurements. In 356 oxide cells both constants were a median 2% above those of a method in VASP, whose static constant erred by about 25% against measured oxides. That one was 1.6 to 1.8 times too high for five of nine films with much La or Zr, and only 0.4 to 0.6 of the four highest measured constants, those of Nb₂O₅, SrTa₂O₆, LaLuO₃ and a bismuth borate.", "electronic_dielectric_constant": 3.58, "static_dielectric_constant": 15.4, "mean_born_charges_e": {"Ba": 2.89, "Nb": 5.19, "O": -2.11, "Si": 3.42}}, "run_times": ["r²SCAN+rVV10 relaxation, perturbation theory with a field and Allen–Feldman sums in our DFT code (102 atoms): 702 s on 16 vCPUs (AMD EPYC)."]}